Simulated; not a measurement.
{"fragment": "CH3C(C)CHC(C)CH3", "formula": "C7H7", "covered_by": "O*, 10 in the cell, or 9.8 a nm²", "face": "Ru(0001)", "about": "Part of a network of reactions for the thermal atomic layer deposition of Ru on itself. The slab was cut from the crystal at rev-vdW-DF2's lattice (a = 2.711, c = 4.276 Å), and is 6.4 Å thick, with its lowest 50% of atoms held. In rev-vdW-DF2's tests of this slab with Cl, CO and an adatom, a finer k-mesh than the energies' moved an energy of adsorption by up to 0.01 eV (0.5%), a wider cell (where the site was the same) by 0.01 eV (0.6%), and more held layers by 0.07 eV (3.3%), where the percentages are of those energies' mean size.", "method": "Plane-wave PAW DFT in our DFT code. rev-vdW-DF2 made the structures and vibrations, from starts that learned potentials proposed, and r²SCAN+rVV10, optB88-vdW and RPBE are single points on those structures. optB88-vdW is close kin to rev-vdW-DF2, so their agreement shows little. RPBE has no dispersion, so it binds large fragments too weakly, to the slab and to each other. A star marks what is adsorbed. Energies are electronic, with no zero-point energy unless they say so. PET-MAD ran with D3 dispersion. The slab is Ru64, with its lowest 32 atoms held, in a cell of 1.02 nm² by 25 Å, with a dipole correction. Its k-mesh is 2×2 shifted for structures and 3×3 shifted for energies, which are extrapolated from a Gaussian smearing of 0.2 eV. Each energy had a search for lower electronic states. rev-vdW-DF2's also tested for a magnet, and the other methods have spin only where it found one. In a bond or a structure the slab's atoms are marked (s) and the layer's (l), and z is from the slab's highest atom under the layer alone. Atoms count as bonded within 1.22 times the sum of their covalent radii plus 0.1 Å, and hollows of different stacking aren't told apart. Wavenumbers are with the slab held still, so by the reduced mass the stretch of a bond to one of its atoms is too low, by up to about half where that atom is much the lighter. The layer is held still too, so the stretch of a heavy atom's bond to one of its light atoms can be several times too low. The layer's copies are spectators, and whatever the equation names is added to them. Every structure has that same count, which stay whole on the slab but are arranged anew, and its energy is taken against the layer alone, as its own search arranged it, which needn't be the lowest way. What is added can squeeze the spectators into the rest of a small cell, which can cost more than on a wide face at this coverage. Only a metal atom that is added, bare or in a complex, may bond to spectators, and not if one of its ligands is their like. Any other bond to one counts as another species, and so as another step. Whether such a layer would form, or last at a process's temperature, isn't tested here.", "the_layer_alone_in_rev-vdW-DF2": {"copies_by_their_bonds": {"O to 3 Ru": 10}}, "known_errors": ["Against 9 binding energies of H, O and small molecules on Ru, Rh and Ir, derived from measurements, the mean absolute error was 0.33 eV (29% of the mean size) in rev-vdW-DF2, 0.49 (43%) in r²SCAN+rVV10, 0.33 (29%) in optB88-vdW and 0.29 (25%) in RPBE. In rev-vdW-DF2, all of them were too strong. RPBE's error is mostly that of NH₃ and two alkanes, which it binds too weakly or not at all. In rev-vdW-DF2, 7 differences between them of over 0.2 eV (0.61 on average) were 25% off, and 100% had the right sign. So rev-vdW-DF2 missed our pass mark (0.2 eV and 25%, with differences under 50% off and 85% right in sign). Trends between faces are barely tested. No measured case had a halogen, a precursor or a large ligand, or was on Mo or a compound.", "That check is of clean faces. Among spectators only two values were checked, water's binding among O on Ru and CO's barrier to burning among O on Rh (with 0.44 of a layer, against the measured 0.5), and the mean absolute error was 0.18 eV (20% of the mean size) in rev-vdW-DF2, 0.33 (37%) in r²SCAN+rVV10, 0.18 (21%) in optB88-vdW and 0.27 (30%) in RPBE. These are too few for a pass.", "A lower arrangement may exist. A fragment that is no step's reactant has seldom had such a start.", "Of 161 random states and tops on covered faces, a search twice as long from another seed found one lower by over 0.1 eV for 29 (18%), by 1.12 eV at most, and only a higher one for 25. It found one for 1 of the 2 that had none.", "In 14 random cases with no spin in the narrower cells, VASP's r²SCAN+rVV10 gave the saddles' heights over their two ends within 0.008 eV of this program's on average (1.0% of their mean size), and 0.04 eV at worst."], "search": "The learned potential PET-MAD relaxed 56 starts, and then 48 changes to the lowest. Some were set aside, as it bonded to a spectator (5 starts); a spectator rose out of contact with the slab (3 starts); it broke up (3 starts); two spectators came within bonding distance (1 start). Another learned potential relaxed the lowest again. DFT relaxed 4 of the proposed structures.", "reaction": "7 CH4(g) → CH3C(C)CHC(C)CH3* + 10.5 H2(g)", "its_energy_eV": {"covered": {"rev-vdW-DF2": 6.06, "r²SCAN+rVV10": 6.73, "optB88-vdW": 6.07, "RPBE": 8.51, "range": "2.45 eV, 36% of their mean size (0.67 eV without RPBE)", "signs": "agree"}, "clean": {"rev-vdW-DF2": 4.64, "r²SCAN+rVV10": 5.23, "optB88-vdW": 4.79, "RPBE": 7.14}}, "rise_from_the_clean_face_eV": {"rev-vdW-DF2": 1.42, "r²SCAN+rVV10": 1.49, "optB88-vdW": 1.28, "RPBE": 1.37, "range": "0.21 eV, 15% of their mean size (0.21 eV without RPBE)", "signs": "agree"}, "in_rev-vdW-DF2": {"bonded": "C to 3 Ru (×2)", "bonded_on_the_clean_face": "C to 3 Ru (×2); C to 1 Ru (×2)", "bonds_to_the_slab_Å": {"C1–Ru(s)": [2.0, 2.01, 2.12], "C10–Ru(s)": [2.0, 2.01, 2.12]}, "own_bonds_Å": {"C1–C2": 1.41, "C2–C3": 1.5, "C2–C7": 1.4, "C7–C9": 1.4, "C9–C10": 1.41, "C9–C11": 1.5}, "bader_charge_e": -0.45, "bader_charges_e": {"C1": -0.44, "C2": 0.04, "C3": 0.02, "C7": 0.01, "C9": 0.04, "C10": -0.44, "C11": 0.02}, "work_function_eV": {"the_layer_alone": 6.38, "with_it": 5.0}, "wavenumbers_cm-1": "59 63 112 126 139 190 240 264 306 317 376 483 500 532 592 602 678 828 948 962 1000 1001 1012 1030 1190 1241 1287 1345 1349 1394 1413 1420 1431 1449 1457 2930 2933 2988 2989 3036 3036 3067", "to_the_nearest_spectators_Å": ["H6–O(l) 2.72", "H12–O(l) 2.73", "C1–O(l) 3.06"], "structure_Å": "C1 0.00 0.00 1.35; C2 0.31 0.08 2.72; C3 -0.08 1.33 3.47; H4 0.10 1.21 4.55; H5 -1.13 1.58 3.29; H6 0.52 2.18 3.11; C7 1.03 -0.94 3.36; H8 1.26 -0.80 4.42; C9 1.55 -2.08 2.72; C10 1.33 -2.30 1.35; C11 2.42 -3.04 3.48; H12 3.46 -2.98 3.10; H13 2.09 -4.07 3.31; H14 2.43 -2.82 4.55; Ru(s) 0.14 -1.45 -0.02; Ru(s) -1.21 0.81 -0.03; Ru(s) 1.36 0.85 -0.04; Ru(s) 1.43 -3.76 -0.03; Ru(s) 2.75 -1.55 -0.04; O(l) 1.41 3.92 1.21; O(l) 5.43 -3.04 1.21; O(l) -2.61 1.60 1.19"}, "run_times": ["a search for a fragment's layers with the learned potential PET-MAD (82 atoms): 707 s on 16 vCPUs (AMD EPYC).", "anneals by molecular dynamics, and relaxations with a learned potential, and not DFT (74 atoms): 107 s on one shared H100.", "relaxations with a learned potential, and not DFT, 2 runs (74 to 88 atoms): 1 to 2 s each on one shared H100.", "rev-vdW-DF2 relaxation of a slab in our DFT code, 8 runs (74 to 88 atoms): 36 to 671 s each on 16 vCPUs (AMD EPYC, Intel Xeon).", "rev-vdW-DF2 single point on a slab in our DFT code, with a search for lower electronic states, 4 runs (74 to 88 atoms): 19 to 591 s each on 16 vCPUs (AMD EPYC, Intel Xeon).", "a search for a fragment's poses with the learned potential PET-MAD (78 atoms): 294 s on 16 vCPUs (AMD EPYC).", "a search for a fragment's poses among spectators with the learned potential PET-MAD (88 atoms): 524 s on 16 vCPUs (Intel Xeon).", "r²SCAN+rVV10 single point on a slab in our DFT code, with a search for lower electronic states, 2 runs (74 to 88 atoms): 116 to 175 s each on 16 vCPUs (AMD EPYC).", "optB88-vdW single point on a slab in our DFT code, with a search for lower electronic states, 2 runs (74 to 88 atoms): 38 to 157 s each on 16 vCPUs (AMD EPYC, Intel Xeon).", "RPBE single point on a slab in our DFT code, with a search for lower electronic states, 2 runs (74 to 88 atoms): 33 to 74 s each on 16 vCPUs (AMD EPYC).", "rev-vdW-DF2 force constants of an adsorbate by finite differences in our DFT code, 3 runs (88 atoms): 495 to 659 s each on 16 vCPUs (AMD EPYC)."]}